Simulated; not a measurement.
{"formula": "La2NiIrO6", "space_group": "P-1", "property": "altermagnetism and spin splitting", "method": {"name": "r²SCAN+U (U = 2.4 eV on Ni)", "program": "dft", "known_error": "Its classing of a given order agreed with a second analysis for all 137 antiferromagnets in our tests, so it is as sure as the calculated order and structure."}, "notes": ["The values leave out spin–orbit coupling.", "The remaining notes are on the crystal's structure and ground state.", "The magnetic orders were compared without spin–orbit coupling, which is strong on Ir, and can change which is lowest.", "r²SCAN+U can choose the wrong magnetic order, or give one to a crystal that really has none."], "caution": "The crystal's structure or ground state is in some doubt; see the notes after the results.", "values": {"is_altermagnet": false, "largest_spin_moment_within_a_sphere_μB": 1.67}, "structure": {"cell": {"a": 5.47, "b": 5.478, "c": 5.532, "alpha": 61.57, "beta": 62.68, "gamma": 62.8}, "sites": [["La", "2i", 0.252, 0.2523, 0.2444], ["Ni", "1a", 0, 0, 0], ["Ir", "1h", 0.5, 0.5, 0.5], ["O", "2i", 0.1743, 0.3328, 0.7679], ["O", "2i", 0.2476, 0.8353, 0.6638], ["O", "2i", 0.3276, 0.7272, 0.1787]], "relaxed_in": "r²SCAN+U (U = 2.4 eV on Ni)", "starting_structure": "a calculated one from the Alexandria database"}, "ground_state": {"method": "r²SCAN+U", "program": "dft", "energy_above_hull_meV_per_atom": 11, "magnetic_order": "antiferromagnetic"}, "notes_on_the_results": {"notes": ["In the calculated order, spins are parallel out to 3.91 Å, and opposed in all of the Ir–Ni pairs at 3.94 Å and in none at 4.01 Å. The real crystal's pattern can be another.", "It isn't an altermagnet, since a translation takes one spin's atoms to the other's, which makes the two spins' bands the same at every k-point. None of the orders that were searched is one.", "The remaining notes are on the crystal's structure and ground state.", "The crystal's relaxation began in space group R-3 with 10 atoms in the primitive cell, and didn't keep that symmetry.", "The crystal lies 11 meV per atom above another structure of this formula, one from the Materials Project in space group P2_1/c.", "The crystal has moments on Ir, which has no U, and in our tests on such compounds so narrow a gap in r²SCAN+U was typically a seventh of HSE06's."]}}